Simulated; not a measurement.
{"material": "amorphous Nb₀.₇Tm₀.₃O₂.₂ on Si", "family": "amorphous insulators on silicon, germanium and other cubic channels", "design": {"channel": "Si", "host": "Nb", "guest": "Tm", "share": 0.3, "nitrogen": 0}, "what": "one cell of amorphous Nb₀.₇Tm₀.₃O₂.₂", "formula": "Nb21Tm9O66", "method": "Quenched from the melt with the learned potential PET-MAD, which also gave the vibrations, and relaxed with its cell in r²SCAN (our DFT code). The gap with vibrations is from one snapshot, so its difference from the gap at rest is noisy. A gap is at Γ. It passes over one filled level for every 20 anions, and up to as many empty ones that are spread over fewer than ten atoms. Our DFT code is version 0.2.0, and VASP is version 6.6.1, in our patched build r10. PET-MAD gives forces in two ways, as the gradient of its energy and by a quicker direct prediction, which needn't agree with it. This cell was quenched with the gradient, and the glasses in the method's own check against measurements with the direct forces. The optical permittivity is from r²SCAN in VASP.", "check_against_measurements": {"summary": "This method failed its check, against internal photoemission from one group on 12 channels and photoemission from seven groups on silicon. Between channels, a change in the insulator's conduction edge over the channel's valence edge was 0.68 eV off (root mean square), where 0.5 was allowed and predicting no change gives 0.70. A change of insulator was 0.69 eV off for electrons, against 0.64, and 0.87 for holes, against 0.92. Without silica, both were about twice as far off as predicting no change. Against internal photoemission, the conduction edges of insulators other than silica lay 0.5 eV too low on silicon, on average, and 0.5 eV too high on germanium. Barriers for holes were 0.7 eV too high on average, and Al₂O₃'s and HfO₂'s on silicon 0.9 to 2.3 eV too high. Nine of the alloy channels weren't compared, SiGe among them. The channel's gap, which the barrier for electrons subtracts, is unchecked, as are the density, the permittivity and the bonds.", "properties": {}}, "known_limit": "Where our DFT code holds a lanthanide's 4f shell in the core, it uses pslibrary's PAW files with an added f projector. That projector was set by agreement with VASP, so a repeat in VASP isn't wholly independent.", "caveats": ["The learned potential treated Tm as Lu. DFT has Tm with its 4f shell in the core, so the edges leave out any 4f levels.", "By our own rule, a cell is partly crystallised if its cations' strongest Bragg peak is over half a perfect crystal's. Glassy ones have 0.15 to 0.4 of it, and some lie between.", "The hybrid's gaps of these glasses can miss those of real films by about 2 eV either way. Silica's is 9.9 eV against a measured 8.9 (Afanas'ev and Stesmans, 2000)."], "quench_ps": 14.4, "partly_crystallised": false, "density_g_cm3": 5.075, "optical_permittivity_zz": 3.882, "gap_ev": {"r2scan": 3.712, "hse06": 4.763, "dielectric_dependent_pbe0": 5.601, "dielectric_dependent_pbe0_with_vibrations": 5.419}, "cations": {"Nb": {"anions_around": 5.524, "median_bond_angstrom": 1.967}, "Tm": {"anions_around": 6.333, "median_bond_angstrom": 2.231}}, "largest_force_left_ev_angstrom": 0.038, "structure_from_learned_potential": {"lattice_angstrom": [[11.41, 0.0, 0.0], [0.0, 11.41, 0.0], [0.0, 0.0, 11.41]], "sites_fractional": [["Nb", 0.9471, 0.3902, 0.8911], ["O", 0.6596, 0.9535, 0.2555], ["O", 0.8741, 0.7955, 0.2251], ["O", 0.0122, 0.7527, 0.4099], ["Nb", 0.0876, 0.1095, 0.4272], ["Tm", 0.0844, 0.3626, 0.6265], ["Tm", 0.1343, 0.8029, 0.7262], ["Nb", 0.1227, 0.635, 0.453], ["O", 0.187, 0.6789, 0.5893], ["O", 0.7669, 0.5887, 0.1859], ["O", 0.1019, 0.8433, 0.0695], ["Nb", 0.7958, 0.4641, 0.5854], ["O", 0.7153, 0.8596, 0.7012], ["O", 0.952, 0.0051, 0.3788], ["O", 0.2512, 0.129, 0.4359], ["Tm", 0.6894, 0.7294, 0.5637], ["Nb", 0.4091, 0.891, 0.5858], ["O", 0.8333, 0.0136, 0.8843], ["Nb", 0.8339, 0.6712, 0.3275], ["O", 0.0691, 0.4772, 0.4726], ["O", 0.7604, 0.1945, 0.0689], ["O", 0.5109, 0.7711, 0.5766], ["O", 0.4928, 0.0086, 0.6899], ["O", 0.175, 0.0275, 0.2592], ["O", 0.4803, 0.2521, 0.6573], ["Nb", 0.0012, 0.4022, 0.308], ["O", 0.5835, 0.5218, 0.0671], ["O", 0.7018, 0.0768, 0.5766], ["Tm", 0.9381, 0.1778, 0.1461], ["Nb", 0.3339, 0.0113, 0.3433], ["Nb", 0.3155, 0.4778, 0.2736], ["O", 0.6815, 0.1516, 0.7878], ["O", 0.8775, 0.9948, 0.1311], ["O", 0.0091, 0.2884, 0.008], ["Nb", 0.5526, 0.1363, 0.5671], ["Nb", 0.2594, 0.7017, 0.9871], ["O", 0.3189, 0.8723, 0.4468], ["Nb", 0.3645, 0.323, 0.7551], ["O", 0.1517, 0.4193, 0.248], ["O", 0.4495, 0.5929, 0.2556], ["Nb", 0.6558, 0.1769, 0.947], ["O", 0.3388, 0.8995, 0.2009], ["O", 0.9042, 0.005, 0.6382], ["O", 0.8689, 0.3751, 0.4263], ["O", 0.2632, 0.3951, 0.6586], ["O", 0.8974, 0.367, 0.1879], ["Tm", 0.1732, 0.2126, 0.9381], ["O", 0.1036, 0.9574, 0.5287], ["O", 0.1645, 0.6827, 0.8617], ["O", 0.0679, 0.9355, 0.8431], ["O", 0.3744, 0.4082, 0.1297], ["O", 0.3871, 0.6016, 0.9645], ["Tm", 0.5145, 0.9558, 0.1368], ["O", 0.9145, 0.4318, 0.6982], ["Tm", 0.7316, 0.405, 0.0938], ["Nb", 0.724, 0.2751, 0.3796], ["O", 0.2408, 0.6202, 0.3486], ["O", 0.2992, 0.1659, 0.7928], ["O", 0.9699, 0.5742, 0.2754], ["O", 0.4451, 0.0829, 0.2563], ["O", 0.7966, 0.147, 0.3046], ["O", 0.9578, 0.5285, 0.9713], ["O", 0.7915, 0.3517, 0.9112], ["O", 0.6629, 0.6809, 0.3533], ["O", 0.3065, 0.8828, 0.718], ["Nb", 0.211, 0.965, 0.1035], ["O", 0.5481, 0.0495, 0.9721], ["Nb", 0.4457, 0.4438, 0.9841], ["Nb", 0.5909, 0.6398, 0.1977], ["Nb", 0.8159, 0.957, 0.2774], ["O", 0.8042, 0.8407, 0.4369], ["Nb", 0.9577, 0.882, 0.5227], ["O", 0.4739, 0.434, 0.816], ["O", 0.0456, 0.2042, 0.5458], ["O", 0.5662, 0.3061, 0.9903], ["Tm", 0.991, 0.6707, 0.0939], ["O", 0.3604, 0.3917, 0.3873], ["O", 0.9064, 0.7879, 0.9727], ["Tm", 0.3825, 0.0077, 0.8508], ["O", 0.0711, 0.0697, 0.0433], ["O", 0.0785, 0.3153, 0.8045], ["O", 0.8346, 0.6032, 0.4865], ["O", 0.3187, 0.8614, 0.9788], ["O", 0.4596, 0.025, 0.4794], ["O", 0.2947, 0.0783, 0.0144], ["Nb", 0.7692, 0.0067, 0.7233], ["O", 0.3082, 0.3475, 0.9249], ["O", 0.701, 0.336, 0.5522], ["Nb", 0.9623, 0.9356, 0.964], ["O", 0.5638, 0.7749, 0.1217], ["O", 0.6927, 0.5638, 0.6533], ["O", 0.0352, 0.2254, 0.3091], ["O", 0.5771, 0.2067, 0.42], ["O", 0.9663, 0.7771, 0.6423], ["O", 0.667, 0.3694, 0.2678], ["O", 0.1779, 0.6314, 0.1051]]}, "structure_after_r2scan": {"lattice_angstrom": [[11.613, -0.2, -0.049], [-0.2, 11.346, -0.06], [-0.049, -0.06, 11.247]], "sites_fractional": [["Nb", 0.9443, 0.3909, 0.8893], ["O", 0.6626, 0.9408, 0.2467], ["O", 0.8764, 0.7893, 0.219], ["O", 0.0232, 0.7565, 0.4045], ["Nb", 0.0929, 0.1139, 0.4246], ["Tm", 0.0849, 0.3697, 0.6235], ["Tm", 0.1369, 0.8113, 0.7285], ["Nb", 0.1252, 0.6392, 0.4535], ["O", 0.1869, 0.6773, 0.5961], ["O", 0.7526, 0.5798, 0.1905], ["O", 0.111, 0.8483, 0.0715], ["Nb", 0.7967, 0.4562, 0.5834], ["O", 0.7284, 0.8486, 0.7019], ["O", 0.96, 0.0041, 0.3712], ["O", 0.2534, 0.1402, 0.4453], ["Tm", 0.6891, 0.7222, 0.5583], ["Nb", 0.4162, 0.8934, 0.5903], ["O", 0.8484, 0.0163, 0.8777], ["Nb", 0.8315, 0.6665, 0.3232], ["O", 0.0617, 0.4807, 0.4661], ["O", 0.7502, 0.1908, 0.0636], ["O", 0.5174, 0.7775, 0.5745], ["O", 0.5016, 0.0082, 0.7016], ["O", 0.1828, 0.043, 0.2653], ["O", 0.4885, 0.2537, 0.6772], ["Nb", 0.9953, 0.4029, 0.3034], ["O", 0.5744, 0.5169, 0.0717], ["O", 0.7054, 0.0573, 0.57], ["Tm", 0.9296, 0.1762, 0.1436], ["Nb", 0.3403, 0.0243, 0.356], ["Nb", 0.3022, 0.4764, 0.2686], ["O", 0.6827, 0.1434, 0.7759], ["O", 0.876, 0.9886, 0.1251], ["O", 0.9999, 0.281, 0.0005], ["Nb", 0.5705, 0.1405, 0.5917], ["Nb", 0.2686, 0.7109, 0.9932], ["O", 0.325, 0.8783, 0.4488], ["Nb", 0.3586, 0.321, 0.7504], ["O", 0.1362, 0.4297, 0.2325], ["O", 0.451, 0.576, 0.2719], ["Nb", 0.65, 0.1803, 0.9382], ["O", 0.3328, 0.9077, 0.2115], ["O", 0.9108, 0.0051, 0.6319], ["O", 0.8579, 0.3753, 0.4236], ["O", 0.2645, 0.3898, 0.6463], ["O", 0.888, 0.3633, 0.1849], ["Tm", 0.1638, 0.2084, 0.9297], ["O", 0.1094, 0.9631, 0.5275], ["O", 0.1683, 0.695, 0.8696], ["O", 0.0815, 0.9528, 0.8456], ["O", 0.3617, 0.4072, 0.1256], ["O", 0.3849, 0.6042, 0.9683], ["Tm", 0.5064, 0.9511, 0.137], ["O", 0.9145, 0.4363, 0.6986], ["Tm", 0.7231, 0.4036, 0.0949], ["Nb", 0.7219, 0.2612, 0.3806], ["O", 0.2428, 0.6223, 0.3518], ["O", 0.2907, 0.1631, 0.7851], ["O", 0.9624, 0.5753, 0.2668], ["O", 0.4542, 0.0843, 0.2639], ["O", 0.7956, 0.1352, 0.3039], ["O", 0.9655, 0.5282, 0.9727], ["O", 0.7888, 0.3532, 0.9103], ["O", 0.6613, 0.6812, 0.3573], ["O", 0.3121, 0.8823, 0.7208], ["Nb", 0.2135, 0.9758, 0.1112], ["O", 0.5434, 0.052, 0.97], ["Nb", 0.44, 0.4463, 0.9812], ["Nb", 0.5818, 0.635, 0.2061], ["Nb", 0.8155, 0.9507, 0.2746], ["O", 0.8117, 0.8368, 0.4308], ["Nb", 0.9652, 0.883, 0.5171], ["O", 0.4626, 0.444, 0.8135], ["O", 0.0451, 0.2074, 0.5441], ["O", 0.5613, 0.3072, 0.9785], ["Tm", 0.004, 0.676, 0.0936], ["O", 0.3264, 0.3799, 0.38], ["O", 0.9213, 0.7877, 0.9646], ["Tm", 0.3806, 0.0134, 0.8541], ["O", 0.0706, 0.0732, 0.0534], ["O", 0.076, 0.3233, 0.8027], ["O", 0.8364, 0.601, 0.4834], ["O", 0.3349, 0.8717, 0.9896], ["O", 0.4551, 0.0403, 0.4994], ["O", 0.2904, 0.0881, 0.0148], ["Nb", 0.7781, 1.0, 0.7174], ["O", 0.3033, 0.3447, 0.9189], ["O", 0.7104, 0.3132, 0.5656], ["Nb", 0.9695, 0.9405, 0.9627], ["O", 0.5426, 0.7662, 0.1292], ["O", 0.6893, 0.5522, 0.6423], ["O", 0.0318, 0.231, 0.3064], ["O", 0.5795, 0.1993, 0.4334], ["O", 0.9739, 0.7787, 0.6389], ["O", 0.6618, 0.3506, 0.2672], ["O", 0.1887, 0.6402, 0.1126]]}, "run_times": ["r²SCAN and HSE06 on the channel's crystal in our DFT code (8 atoms): 26 s on 16 vCPUs (Intel Xeon).", "melt and quench of the insulator on the channel with PET-MAD, 10 runs (213 atoms): 555 to 1,135 s each on 16 vCPUs (AMD EPYC, Intel Xeon).", "r²SCAN relaxation of the stack in our DFT code, 10 runs (213 atoms): 129 to 324 s each on 16 vCPUs (AMD EPYC, Intel Xeon).", "melt, quench and vibrations of the glass with PET-MAD, on its energy's gradient, 6 runs (96 atoms): 3,043 to 3,505 s each on 4 vCPUs (AMD EPYC).", "r²SCAN relaxation of the glass in our DFT code, 6 runs (96 atoms): 178 to 826 s each on 16 vCPUs (AMD EPYC, Intel Xeon).", "levels of the glass in our DFT code, once with HSE06 and twice with dielectric-dependent PBE0, 6 runs (96 atoms): 196 to 402 s each on 16 vCPUs (AMD EPYC)."]}